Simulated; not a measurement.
{"material": "amorphous SiO₂/largely crystalline HfO₂ with an oxide layer of 75% Ta and 25% Pm", "family": "dipole layers between amorphous silica and largely crystalline hafnia", "design": {"dopant": "Pm", "codopant": "Ta", "share": 75}, "added_cations_1e14_per_cm2": {"Pm": 1.81, "Ta": 5.44}, "method": "Learned potentials made this structure. NEP89 quenched the two films, and PET-MAD relaxed them, and then, with every mass set to 25 u, melted the middle of the stack at 5000 K, held it at 3200 K for 4.5 ps, cooled it to 1400 K in 9 ps and then to 100 K, and relaxed it. r²SCAN in our DFT code at 500 eV (PAW, Γ point, dipole correction) then relaxed it for up to 12 steps, towards 0.12 eV/Å. Atoms tagged 0 stayed where the potentials put them, and those tagged 2 moved as one body. The undoped stacks' and crystalline oxides' values were calculated beforehand in our DFT code, with the same PAW files. A threshold shift is the vacuum step of a blank, which is the same stack with a layer of HfO₂, less this stack's. The learned potential is poor for open 4f shells, so it melted La in place of Pm, and only the DFT relaxation tells the two apart. There Pm is trivalent, with its 4f electrons held in the core, so their levels are left out of the gap.", "check_against_measurements": "This method missed its check: for six elements, differences between mean shifts were 0.32 V off, where 0.25 was allowed and predicting no change gives 0.44. That supports a large change's direction, and not its size. The other quantities are unchecked. No measured shift was compared for Pm.", "limits": "There is no silicon channel, gate metal or fixed charge, and the layer was put at the interface by hand. The potentials have no explicit long-range electrostatics. PET-MAD's energies favour large dipoles more than r²SCAN's do, so it probably exaggerates differences between layers. The slab's free faces can set its gap. The melt's height is fixed by an assumed volume for each oxide, which the added thickness mostly repeats.", "note": "This is one small glass. Its step scatters from glass to glass by 0.6 to 1.2 V, depending on the layer, so only the mean of many is a prediction. A state's shares are as our DFT code divides it among the atoms, and another division would give other shares.", "caution": "Some of these results are doubtful; see the notes after them.", "zero_of_the_shifts": "The blank only adds HfO₂ to HfO₂, which should shift nothing, yet its vacuum step lies 0.26 ± 0.05 V from that of the stack with no layer, for an unknown cause. So the zero of these shifts is unsure by about that much, and those from the blank were mostly more negative than the measured ones. This layer's mean shift is negative from the blank and positive from the stack with no layer, so the calculation doesn't show which way it moves a threshold.", "threshold_shift_of_all_cells_V": {"mean": -0.23, "standard_error": 0.068, "cells": 128, "mean_from_the_stack_with_no_layer": 0.035}, "r2SCAN": {"vacuum_step_hafnia_less_silica_eV": -1.529, "slab_gap_eV": 4.321, "highest_filled_state_shares": {"O": 0.95, "Si": 0.0, "Hf": 0.05, "Ta": 0.0, "Pm": 0.0}, "lowest_empty_state_shares": {"O": 0.34, "Si": 0.0, "Hf": 0.07, "Ta": 0.55, "Pm": 0.04}, "threshold_shift_V": -0.415, "largest_force_left_eV_per_angstrom": 0.11, "dopants": {"Pm": {"effective_coordination_number": 5.99, "oxygen_bond_angstrom": 2.435, "share_of_its_oxygens_on_Si": 0.08, "share_of_its_oxygens_on_Hf": 0.67}, "Ta": {"effective_coordination_number": 4.76, "oxygen_bond_angstrom": 1.92, "share_of_its_oxygens_on_Si": 0.46, "share_of_its_oxygens_on_Hf": 0.31}}, "Si_O_Si_bridges": 42, "oxygens_on_one_Si": 12, "O_O_bonds": 0}, "structure_from_the_learned_potentials": {"cell_angstrom": [10.5, 10.5, 30.0], "elements": "O O O O O Si Si O Si Si Si Si O O O O O O Si O O O Si O Si Si O Si Si O O O O O O Si O O O O Si O O O O Si Si Si O O O Si Si Si O O O O O O O Si O O O Si O O Si Si O O Hf Hf O Hf Hf O Hf O O O O O Hf O O O O Hf O O Hf Hf Hf Hf Hf O Hf O O Hf Hf O O O O O O O O Hf O O Hf O Hf O O O O O Hf O O Hf O O O O O Hf O O O O Hf O Hf O O O Hf O O Ta O O Ta O O O O O Ta O O O Ta O Ta O O Ta Pm Pm O O O O", "tags": "11100010101011010011110001001100010111001110101101010011110111000111000021212112221112111112212111112221211122222222222121111112212221112112122211111111111111111111111111", "positions_angstrom": [[7.189, 2.208, 12.15], [1.342, 8.118, 9.744], [0.779, 5.558, 13.015], [3.056, 2.138, 5.487], [9.836, 2.84, 7.78], [6.588, 8.017, 8.736], [9.926, 5.214, 12.164], [6.633, 6.939, 7.532], [2.641, 9.086, 10.137], [5.746, 5.693, 7.044], [4.251, 5.682, 13.235], [9.728, 3.36, 6.225], [9.459, 9.279, 10.587], [7.357, 8.422, 14.766], [7.892, 8.933, 8.582], [1.729, 2.073, 12.224], [4.562, 0.267, 6.654], [6.863, 2.815, 7.72], [5.233, 7.544, 11.338], [2.343, 10.292, 11.152], [4.447, 3.742, 15.764], [6.379, 7.417, 10.204], [1.737, 2.535, 6.32], [1.404, 1.349, 7.397], [3.181, 6.99, 6.9], [1.767, 6.658, 12.365], [0.522, 5.616, 8.729], [4.098, 9.515, 7.521], [9.892, 8.035, 11.564], [5.396, 5.797, 14.356], [2.936, 9.624, 8.672], [5.341, 8.984, 8.41], [10.031, 4.957, 6.35], [0.428, 1.763, 9.932], [1.696, 6.51, 6.499], [1.8, 6.591, 9.423], [3.872, 8.27, 10.835], [3.046, 6.799, 13.342], [3.284, 7.019, 8.534], [5.412, 4.876, 8.406], [0.274, 2.247, 11.482], [0.929, 8.052, 12.211], [7.56, 6.1, 15.725], [1.871, 3.975, 7.089], [10.146, 3.763, 11.495], [6.883, 3.196, 6.125], [8.236, 1.287, 13.014], [3.258, 3.354, 14.736], [3.531, 8.483, 6.398], [8.79, 5.362, 13.331], [0.426, 2.668, 5.365], [6.559, 9.348, 13.644], [5.512, 3.273, 8.52], [0.095, 1.511, 8.352], [9.726, 6.445, 11.066], [8.943, 8.041, 12.87], [4.942, 6.016, 11.807], [10.202, 7.39, 15.404], [6.562, 4.777, 5.995], [5.672, 2.676, 10.01], [7.354, 0.531, 10.129], [8.566, 10.099, 9.448], [9.449, 0.382, 8.254], [4.343, 6.039, 6.32], [8.344, 2.953, 5.517], [6.287, 1.516, 10.973], [3.492, 1.793, 14.34], [5.839, 8.382, 12.572], [0.892, 5.282, 7.19], [4.426, 1.811, 6.278], [4.299, 2.592, 7.701], [5.72, 2.302, 5.43], [7.394, 1.876, 24.205], [0.431, 2.762, 20.504], [2.141, 0.732, 24.625], [0.383, 8.079, 20.517], [3.893, 1.882, 24.205], [5.605, 9.571, 20.937], [9.154, 0.251, 19.115], [2.138, 5.986, 24.632], [0.39, 3.136, 22.626], [9.141, 8.426, 24.574], [5.676, 7.028, 20.775], [0.419, 6.588, 19.076], [3.912, 2.841, 20.498], [5.645, 0.732, 24.628], [7.776, 1.768, 18.505], [5.657, 4.241, 21.009], [3.543, 4.228, 13.372], [7.467, 2.922, 20.404], [8.323, 1.627, 14.588], [0.388, 5.661, 22.818], [3.888, 7.136, 24.202], [2.152, 0.266, 19.184], [9.141, 9.793, 23.096], [5.576, 5.549, 19.385], [7.358, 8.236, 20.496], [2.14, 7.001, 20.853], [8.984, 5.676, 19.157], [9.05, 7.036, 20.702], [9.138, 5.984, 24.635], [0.39, 1.879, 24.205], [5.642, 9.797, 23.1], [3.862, 9.441, 19.036], [5.64, 5.988, 24.632], [5.78, 1.776, 20.445], [5.498, 5.817, 17.304], [2.104, 4.252, 20.987], [7.393, 0.411, 22.807], [5.64, 3.174, 24.58], [9.142, 3.17, 24.588], [2.14, 9.8, 23.096], [2.137, 8.427, 24.568], [0.39, 8.387, 22.615], [7.391, 7.133, 24.205], [0.39, 0.414, 22.81], [9.14, 4.543, 23.113], [7.4, 3.134, 22.626], [5.637, 8.428, 24.574], [2.38, 10.435, 16.919], [3.891, 8.388, 22.616], [9.104, 1.717, 20.679], [2.262, 5.55, 19.368], [2.088, 9.54, 20.911], [5.299, 10.497, 17.05], [5.45, 0.248, 19.111], [1.022, 3.809, 18.742], [7.395, 8.383, 22.618], [3.89, 5.66, 22.819], [3.937, 4.272, 19.11], [3.894, 0.414, 22.812], [5.641, 4.548, 23.11], [2.142, 3.173, 24.58], [3.797, 1.485, 18.924], [9.309, 4.286, 20.716], [5.508, 10.141, 14.537], [0.389, 7.135, 24.202], [7.362, 6.953, 18.793], [3.869, 8.144, 20.565], [9.139, 0.727, 24.626], [9.149, 9.533, 20.842], [7.393, 5.66, 22.818], [2.138, 4.546, 23.109], [3.892, 3.136, 22.623], [2.155, 1.706, 20.758], [8.419, 1.832, 16.5], [1.949, 5.707, 17.19], [9.682, 5.211, 17.238], [6.05, 4.79, 15.898], [9.696, 1.343, 12.305], [7.111, 3.304, 16.309], [3.855, 6.791, 19.032], [2.934, 9.975, 13.848], [7.604, 10.305, 12.884], [8.715, 6.965, 14.449], [10.034, 2.656, 16.606], [2.165, 6.003, 10.888], [3.857, 8.399, 16.044], [3.86, 10.201, 15.713], [0.392, 1.3, 18.985], [3.157, 0.793, 12.573], [7.234, 9.576, 18.923], [0.491, 9.24, 18.805], [0.725, 4.235, 16.928], [1.412, 8.016, 16.873], [6.29, 8.168, 16.878], [7.318, 4.416, 19.052], [1.806, 3.625, 15.405], [8.922, 0.092, 17.014], [4.915, 0.894, 11.715]]}, "structure_after_r2SCAN": {"cell_angstrom": [10.5, 10.5, 30.0], "elements": "O O O O O Si Si O Si Si Si Si O O O O O O Si O O O Si O Si Si O Si Si O O O O O O Si O O O O Si O O O O Si Si Si O O O Si Si Si O O O O O O O Si O O O Si O O Si Si O O Hf Hf O Hf Hf O Hf O O O O O Hf O O O O Hf O O Hf Hf Hf Hf Hf O Hf O O Hf Hf O O O O O O O O Hf O O Hf O Hf O O O O O Hf O O Hf O O O O O Hf O O O O Hf O Hf O O O Hf O O Ta O O Ta O O O O O Ta O O O Ta O Ta O O Ta Pm Pm O O O O", "tags": "11100010101011010011110001001100010111001110101101010011110111000111000021212112221112111112212111112221211122222222222121111112212221112112122211111111111111111111111111", "positions_angstrom": [[7.146, 2.203, 12.089], [1.332, 8.105, 9.727], [0.788, 5.552, 13.029], [3.056, 2.138, 5.487], [9.836, 2.84, 7.78], [6.588, 8.017, 8.736], [9.898, 5.238, 12.227], [6.633, 6.939, 7.532], [2.621, 9.081, 10.126], [5.746, 5.693, 7.044], [4.257, 5.603, 13.072], [9.728, 3.36, 6.225], [9.465, 9.276, 10.568], [7.278, 8.585, 14.759], [7.892, 8.933, 8.582], [1.692, 2.077, 12.215], [4.562, 0.267, 6.654], [6.863, 2.815, 7.72], [5.212, 7.519, 11.293], [2.271, 10.298, 11.104], [4.429, 3.79, 15.659], [6.395, 7.429, 10.2], [1.737, 2.535, 6.32], [1.404, 1.349, 7.397], [3.181, 6.99, 6.9], [1.763, 6.636, 12.341], [0.522, 5.616, 8.729], [4.098, 9.515, 7.521], [9.886, 8.045, 11.562], [5.464, 5.719, 14.128], [2.936, 9.624, 8.672], [5.341, 8.984, 8.41], [10.031, 4.957, 6.35], [0.43, 1.826, 9.914], [1.696, 6.51, 6.499], [1.799, 6.584, 9.407], [3.862, 8.291, 10.832], [3.076, 6.732, 13.28], [3.284, 7.019, 8.534], [5.412, 4.876, 8.406], [0.246, 2.268, 11.469], [0.929, 8.036, 12.204], [7.464, 6.29, 15.703], [1.871, 3.975, 7.089], [10.09, 3.772, 11.57], [6.883, 3.196, 6.125], [8.2, 1.25, 12.89], [3.265, 3.352, 14.626], [3.531, 8.483, 6.398], [8.806, 5.459, 13.425], [0.426, 2.668, 5.365], [6.499, 9.384, 13.536], [5.512, 3.273, 8.52], [0.095, 1.511, 8.352], [9.7, 6.448, 11.104], [8.93, 8.104, 12.863], [4.891, 5.966, 11.635], [10.188, 7.594, 15.393], [6.562, 4.777, 5.995], [5.648, 2.692, 10.001], [7.332, 0.536, 10.077], [8.561, 10.101, 9.439], [9.449, 0.382, 8.254], [4.343, 6.039, 6.32], [8.344, 2.953, 5.517], [6.247, 1.497, 10.922], [3.481, 1.77, 14.312], [5.835, 8.272, 12.571], [0.892, 5.282, 7.19], [4.426, 1.811, 6.278], [4.299, 2.592, 7.701], [5.72, 2.302, 5.43], [7.439, 2.033, 23.958], [0.475, 2.897, 20.271], [2.186, 0.89, 24.377], [0.424, 8.199, 20.278], [3.938, 2.04, 23.958], [5.67, 9.736, 20.696], [9.194, 0.381, 18.905], [2.183, 6.143, 24.385], [0.436, 3.293, 22.379], [9.186, 8.583, 24.327], [5.698, 7.173, 20.567], [0.442, 6.708, 18.846], [3.948, 2.972, 20.258], [5.691, 0.89, 24.381], [7.693, 1.811, 18.322], [5.701, 4.384, 20.775], [3.57, 4.144, 13.215], [7.489, 3.056, 20.18], [8.294, 1.596, 14.453], [0.434, 5.819, 22.571], [3.934, 7.293, 23.955], [2.215, 0.399, 18.939], [9.187, 9.951, 22.849], [5.607, 5.685, 19.178], [7.38, 8.36, 20.259], [2.179, 7.141, 20.607], [8.997, 5.806, 18.916], [9.073, 7.175, 20.446], [9.184, 6.141, 24.388], [0.436, 2.036, 23.958], [5.688, 9.954, 22.852], [3.961, 9.586, 18.795], [5.686, 6.146, 24.385], [5.805, 1.919, 20.252], [5.413, 5.916, 17.114], [2.124, 4.398, 20.742], [7.439, 0.568, 22.56], [5.686, 3.332, 24.332], [9.187, 3.328, 24.341], [2.185, 9.957, 22.849], [2.183, 8.584, 24.321], [0.435, 8.545, 22.368], [7.437, 7.29, 23.957], [0.435, 0.572, 22.563], [9.186, 4.7, 22.866], [7.446, 3.291, 22.379], [5.682, 8.586, 24.327], [2.382, 10.517, 16.747], [3.937, 8.545, 22.369], [9.135, 1.868, 20.442], [2.299, 5.693, 19.127], [2.148, 9.685, 20.669], [5.364, 10.591, 16.791], [5.553, 0.416, 18.876], [1.064, 3.929, 18.497], [7.441, 8.54, 22.371], [3.935, 5.818, 22.572], [3.965, 4.412, 18.891], [3.94, 0.571, 22.565], [5.686, 4.706, 22.863], [2.188, 3.331, 24.333], [3.865, 1.625, 18.676], [9.349, 4.428, 20.461], [5.387, 10.288, 14.219], [0.434, 7.292, 23.955], [7.332, 7.045, 18.582], [3.907, 8.304, 20.324], [9.185, 0.885, 24.379], [9.192, 9.667, 20.595], [7.438, 5.817, 22.571], [2.183, 4.704, 22.862], [3.938, 3.293, 22.376], [2.205, 1.851, 20.508], [8.424, 1.925, 16.317], [1.95, 5.864, 16.954], [9.675, 5.341, 17.004], [6.024, 4.858, 15.749], [9.662, 1.303, 12.202], [7.124, 3.398, 16.121], [3.89, 6.948, 18.802], [2.82, 9.975, 13.763], [7.562, 10.276, 12.724], [8.69, 7.113, 14.476], [10.005, 2.806, 16.406], [2.146, 5.982, 10.867], [3.892, 8.479, 15.903], [3.878, 10.301, 15.559], [0.431, 1.414, 18.777], [3.116, 0.781, 12.508], [7.248, 9.633, 18.648], [0.601, 9.335, 18.568], [0.734, 4.38, 16.707], [1.464, 8.156, 16.709], [6.169, 8.19, 16.781], [7.339, 4.523, 18.809], [1.802, 3.674, 15.23], [9.028, 0.229, 16.857], [4.872, 0.859, 11.606]]}, "notes_on_the_results": {"known_limit": "Where our DFT code holds a lanthanide's 4f shell in the core, it uses pslibrary's PAW files with an added f projector. That projector was set by agreement with VASP, so a repeat in VASP isn't wholly independent. "}, "run_times": ["melt and quench of 2 cells with the learned potential PET-MAD, 64 runs (170 atoms): 2,063 to 6,745 s each on 4 vCPUs (AMD EPYC, Intel Xeon).", "r²SCAN relaxation in our DFT code, 128 runs (170 atoms): 132 to 729 s each on 16 vCPUs (AMD EPYC, Intel Xeon).", "HSE06 single point in our DFT code, 4 runs (170 atoms): 686 to 1,830 s each on 16 vCPUs (AMD EPYC, Intel Xeon)."]}